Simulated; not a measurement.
{"material": "P2₁/m NbSe₃(001) on P4/mbm Hf₃Si₂(110)", "family": "joints between two conductors", "design": {"substrate": "Hf3Si2", "film": "NbSe3", "fit": 1}, "method": "One abrupt interface between two stoichiometric slabs in vacuum, at 0 K, with the film strained to the substrate. Indices are on the axes of each space group's standard setting. Each crystal was relaxed beforehand in r²SCAN+rVV10 in VASP. The learned potential PET-MAD ranked its faces and endings, and with D3 chose the arrangement, and but for magnetic metals and some other magnets set the film's thinning and inner displacements and each slab's far face, which DFT holds as they are. r²SCAN+rVV10 in our DFT code (PAW, 480 eV, dipole correction) relaxed up to 6 Å on each side of the interface, and the same atoms of each slab alone, for up to three pairs of endings. The values are those of the pair with the highest work of separation less the cost of its two cuts, which is the potential's less what the bare slabs gain in DFT.", "check_against_measurements": {"summary": "The works were compared with published values for 30 pairs. The 6 pairs of solid elements, whose values rest on estimated surface energies, were 0.27 J/m² off (root mean square), but the 24 of a metal on a carbide, nitride or boride, mostly measured as liquid drops and then raised by 28% (the median by which the solid metals' calculated surface energies exceed their liquids' measured surface tensions), were 1.3 J/m² too high on average, and their differences hardly beat predicting none (1.15 against 1.26 J/m²). The work functions of 41 faces, nearly all of elements, were 0.31 eV off, and 0.11 eV too low on average. Works between other compounds, and the distance, are unchecked. About a fifth of the library was added after this comparison: most of its magnets, ordered alloys and semimetals, every crystal of over 24 atoms, and those with Pr, Nd or a noble gas.", "properties": {"work of separation": {"bar": "missed, with an error in a change of 1.18 J/m², against a bar of 0.45 and 1.44 for predicting no change", "least_change_taken_as_resolved": "1.45 J/m²"}, "contact potential": {"bar": "missed, with an error in a change of 0.41 eV, against a bar of 0.30 and 0.82 for predicting no change", "least_change_taken_as_resolved": "0.45 eV"}}}, "warnings": ["Nothing tests how far the two crystals would react in time, or whether this interface could be grown. Other faces, endings or oxygen contents can give very different values."], "caution": "Some of these results are doubtful; see the notes after them.", "substrate": {"formula": "Hf3Si2", "space_group": "P4/mbm", "lattice_lengths_A": [6.986, 6.986, 3.644], "face": "(110)", "cells_in_the_ending": 1, "outer_planes_before_relaxing": "Hf, Hf₂ at 0.8 Å, Hf at 1.5 Å, Si at 2.0 Å", "on_the_relaxed_bare_face": "each element's outermost atom lies at a depth of 0.0 Å for Hf and 1.9 Å for Si", "bare_work_function_eV": 4.16}, "film": {"formula": "NbSe3", "space_group": "P2_1/m", "lattice_lengths_A": [10.082, 3.496, 15.575], "face": "(001)", "cells_in_the_ending": 1, "outer_planes_before_relaxing": "Se₃, Nb at 0.8 Å, Nb at 2.0 Å, Se₃ at 2.6 Å", "on_the_relaxed_bare_face": "each element's outermost atom lies at a depth of 0.0 Å for Se and 1.0 Å for Nb", "note": "The lattice lengths are the unstrained crystal's, and the bare levels the strained film's.", "bare_work_function_eV": 4.51}, "fit": "1 cell of NbSe₃(001) on 1 of Hf₃Si₂(110), with [010] along [001], in 36.0 Å² and 54 atoms; the film is strained by +4.2% and −2.0% in the plane and −0.3% along its normal", "values": {"work_of_separation_J_per_m2": 3.68, "shortest_distance_across_A": 2.59, "contact_potential_eV": 0.36}, "standard_errors": {}, "definitions": {"work_of_separation_J_per_m2": "The energy to part the interface into two relaxed slabs, with the film still strained.", "shortest_distance_across_A": "The shortest distance between an atom of the substrate and one of the film.", "contact_potential_eV": "The film's work function less the substrate's, on the bare faces that join."}, "search": ["the learned potential PET-MAD, with D3's dispersion, relaxed 48 placings of 6 pairs of endings, and has a work of separation of 3.67 J/m² for this one", "Hf₃Si₂ ends, before relaxing and in one cell of its face, in Hf, Hf₂ at 0.8 Å, Hf at 1.5 Å, Si at 2.0 Å", "NbSe₃ ends, before relaxing and in one cell of its face, in Se₃, Nb at 0.8 Å, Nb at 2.0 Å, Se₃ at 2.6 Å"], "other_endings": ["in the same DFT with NbSe₃ ending in Se, Se₂ at 0.5 Å, Nb at 1.0 Å, Nb at 2.3 Å, which ranks 0.40 J/m² behind: contact potential +1.08 eV and work of separation 3.28 J/m², with a bare work function of 5.24 eV for NbSe₃ and Se–Hf nearest across (its joined cell's furthest atom, of Se, moved 1.05 Å)", "in the same DFT with Hf₃Si₂ ending in Si, Hf at 0.5 Å, Hf₂ at 1.2 Å, Hf at 2.0 Å, which ranks 0.80 J/m² behind: contact potential +0.09 eV and work of separation 2.92 J/m², with a bare work function of 4.42 eV for Hf₃Si₂ and Se–Si nearest across (its joined cell's furthest atom, of Se, moved 1.80 Å; less sure, for a rearranged joined cell and the start of a reaction or of mixing)"], "bonding": "shortest distance across 2.59 Å (Se–Hf, the film's atom first); contacts within 1.17 times their covalent radii and 0.7 Å of both atoms' shortest: Se–Hf 27.8 per nm² at 2.59–2.93 Å", "structure": {"cell_A": [[3.644, 0.0, 0.0], [0.0, 9.88, 0.0], [0.0, 0.0, 43.2]], "symbols": "Si Hf Hf Si Si Si Hf Hf Hf Hf Si Hf Hf Si Si Si Hf Hf Hf Hf Si Hf Hf Si Si Si Hf Hf Hf Hf Se Se Se Nb Nb Se Se Se Se Se Se Nb Nb Se Se Se Se Se Se Nb Nb Se Se Se", "substrate_atoms": 30, "positions_from_the_learned_potential_A": [[0.0, 2.47, 7.18], [1.82, 4.18, 8.28], [1.82, 0.76, 8.28], [3.64, 6.21, 8.33], [0.0, 8.61, 8.32], [3.64, 2.47, 9.53], [1.82, 7.41, 9.98], [3.64, 0.0, 10.77], [3.64, 4.94, 10.77], [1.82, 2.47, 11.51], [0.0, 7.41, 12.01], [1.82, 9.12, 13.22], [1.82, 5.7, 13.22], [0.0, 1.25, 13.22], [0.0, 3.69, 13.22], [0.0, 7.41, 14.44], [1.82, 2.47, 14.93], [0.0, 4.94, 15.69], [0.0, 0.0, 15.69], [1.82, 7.41, 16.43], [0.0, 2.48, 16.91], [1.82, 4.19, 18.19], [1.82, 0.75, 18.16], [3.64, 6.16, 18.14], [0.0, 8.65, 18.14], [3.64, 2.47, 19.32], [1.82, 7.4, 19.73], [3.64, 0.02, 20.67], [3.64, 4.92, 20.74], [1.82, 2.48, 21.11], [3.62, 7.31, 36.02], [3.63, 0.49, 35.44], [1.8, 3.3, 35.32], [1.81, 8.55, 34.67], [3.62, 2.47, 33.56], [3.63, 7.66, 32.96], [1.8, 4.38, 33.15], [1.81, 0.69, 32.78], [3.62, 2.5, 30.8], [3.63, 8.69, 30.53], [1.8, 5.33, 30.52], [1.8, 0.7, 30.06], [3.62, 4.5, 28.77], [3.63, 9.76, 28.3], [1.8, 2.65, 28.15], [1.8, 6.15, 27.73], [3.62, 4.25, 25.8], [1.8, 1.42, 25.45], [3.62, 7.75, 24.99], [1.8, 6.04, 25.14], [3.62, 2.28, 23.83], [1.82, 0.41, 22.73], [0.0, 7.41, 21.68], [1.82, 4.46, 22.91]], "relaxed_positions_A": [[0.0, 2.47, 7.18], [1.82, 4.18, 8.28], [1.82, 0.76, 8.28], [3.64, 6.21, 8.33], [0.0, 8.61, 8.32], [3.64, 2.47, 9.53], [1.82, 7.41, 9.98], [3.64, 0.0, 10.77], [3.64, 4.94, 10.77], [1.82, 2.47, 11.51], [0.0, 7.41, 12.01], [1.82, 9.12, 13.22], [1.82, 5.7, 13.22], [0.0, 1.25, 13.22], [0.0, 3.69, 13.22], [0.0, 7.41, 14.44], [1.82, 2.47, 14.93], [0.0, 4.94, 15.69], [0.0, 0.0, 15.69], [1.82, 7.41, 16.45], [-0.0, 2.48, 16.94], [1.82, 4.19, 18.21], [1.82, 0.76, 18.19], [3.64, 6.17, 18.16], [-0.0, 8.65, 18.14], [3.64, 2.47, 19.39], [1.82, 7.41, 19.77], [3.64, 0.01, 20.66], [3.64, 4.94, 20.73], [1.82, 2.45, 21.26], [3.64, 7.05, 36.2], [3.64, 0.24, 35.62], [1.82, 3.04, 35.49], [1.82, 8.29, 34.84], [3.64, 2.21, 33.74], [3.64, 7.4, 33.14], [1.82, 4.12, 33.32], [1.82, 0.44, 32.95], [3.64, 2.24, 30.98], [3.64, 8.43, 30.7], [1.82, 5.07, 30.69], [1.82, 0.45, 30.23], [3.64, 4.24, 28.95], [3.64, 9.5, 28.47], [1.82, 2.39, 28.33], [1.82, 5.9, 27.91], [3.64, 3.92, 25.94], [1.82, 1.03, 25.62], [3.64, 7.47, 25.12], [1.82, 5.72, 25.27], [3.64, 1.99, 24.15], [1.82, 0.33, 22.77], [-0.0, 7.4, 21.74], [1.82, 4.4, 22.96]], "largest_force_eV_per_A": 0.068}, "notes_on_the_results": {"warnings": ["The joined cell has rearranged, moving an atom of Se in NbSe₃ by 1.9 Å, and another search could end elsewhere.", "The crystals have begun to react or mix, and the values include that. These atoms have lost at least half of their shortest bonds to their own crystal, and are bonded to the other: 1 Se of NbSe₃ (from Nb to Hf)."]}, "run_times": ["structure search with the learned potential PET-MAD and D3 (54 atoms): 135 s on 16 vCPUs (AMD EPYC).", "r²SCAN+rVV10 relaxation of a slab in our DFT code, 7 runs (24 to 54 atoms): 24 to 234 s each on 16 vCPUs (AMD EPYC, Intel Xeon).", "r²SCAN+rVV10 single point of a slab in our DFT code, 7 runs (24 to 54 atoms): 38 to 222 s each on 16 vCPUs (Intel Xeon)."]}